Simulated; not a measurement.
{"formula": "MoF5", "space_group": "C2/m", "property": "band gap", "method": {"name": "HSE06, without phonons or spin–orbit coupling", "program": "dft", "known_error": "In our one test on a magnet of a 4d or 5d metal HSE06's gap was about 2 eV wider than the measured one, and in 44 magnetic insulators of 3d metals it missed by 0.7 eV on average."}, "notes": ["An atomic sphere holds only a third to three quarters of a 4d or 5d ion's spin.", "Coordinates of k are in the reciprocal axes of the conventional cell.", "The remaining notes are on the crystal's structure and ground state.", "r²SCAN+U+rVV10 can choose the wrong magnetic order, or give one to a crystal that really has none.", "A U can give moments to a compound with one d electron that really has none, as it does the metal SrVO₃, and VO₂, whose ions really pair."], "caution": "The crystal's structure or ground state is in some doubt; see the notes after the results.", "structure": {"cell": {"a": 9.359, "b": 14.082, "c": 4.917, "beta": 98.99}, "sites": [["Mo", "4g", 0, 0.207, 0], ["Mo", "4i", 0.2605, 0, 0.7447], ["F", "4i", 0.1286, 0, 0.4309], ["F", "4i", 0.3427, 0, 0.1045], ["F", "8j", 0.1118, 0.1879, 0.332], ["F", "8j", 0.118, 0.2967, 0.8776], ["F", "8j", 0.1275, 0.1025, 0.8697], ["F", "8j", 0.1249, 0.4058, 0.3631]], "relaxed_in": "r²SCAN+U+rVV10 (U = 2.7 eV on Mo)", "starting_structure": "a calculated one from the Materials Project"}, "values": {"band_gap_eV": 2.42, "gap_type": "direct", "valence_top_at": "zone-boundary point k = (0.5, 0.5, −0.5)", "conduction_bottom_at": "zone-boundary point k = (0.5, 0.5, −0.5)", "least_direct_gap_eV": 2.42, "sizes_of_the_largest_moments_within_atomic_spheres_μB": {"Mo": 0.49}}, "ground_state": {"method": "r²SCAN+U+rVV10", "program": "dft", "energy_above_hull_meV_per_atom": 0, "band_gap_eV": 1.82, "magnetic_order": "ferrimagnetic"}, "notes_on_the_results": {"notes": ["Both edges belong to the spin of the negative moments.", "The valence bands are as high at Γ, to within 0.01 eV.", "The remaining notes are on the crystal's structure and ground state.", "Its opposed Mo moments are equal, as in an antiferromagnet, and it counts as ferrimagnetic only because no symmetry relates their sites.", "The gap in r²SCAN+U+rVV10 may be too narrow, but a U on Mo or W can also open a gap in a crystal that is really a metal."]}, "run_times": {"this_property": ["HSE06 single point with band energies (24 atoms, 24 k-points, bands at 5 k-points, spin-polarised): 59 s on 16 vCPUs (AMD EPYC)."]}}